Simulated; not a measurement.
{"formula": "C25H30Cl2FeN6O8", "space_group": "P1", "property": "refractive index and optical absorption", "method": {"name": "r²SCAN+rVV10 by independent particles, moved to HSE06's gap, without excitons, local fields, phonons or spin–orbit coupling", "program": "dft"}, "notes": ["The onsets rest on HSE06's gap, which is too narrow in such crystals, and leave out excitons, which lower a real edge and so take back much of that error, or reverse it. In our two tests, that gap lay 0.3 and 0.4 eV above the measured edge of absorption.", "Coordinates of k are in the reciprocal axes of the conventional cell.", "The remaining notes are on the crystal's structure and ground state.", "In a crystal of molecules, the gap in r²SCAN+rVV10 was typically 35 to 45% narrower than by G₀W₀ in our tests."], "caution": "Some of these results are doubtful; see the notes after them.", "structure": {"cell": {"a": 8.282, "b": 9.682, "c": 10.442, "alpha": 63.26, "beta": 67.95, "gamma": 86.24}, "sites": [["N", "1a", 0, 0, 0], ["N", "1a", 0.0134, 0.2925, 0.8122], ["N", "1a", 0.0956, 0.2364, 0.0533], ["N", "1a", 0.6904, 0.1061, 0.0212], ["N", "1a", 0.776, 0.0435, 0.2565], ["N", "1a", 0.8076, 0.3653, 0.0307], ["H", "1a", 0.0126, 0.1279, 0.2929], ["H", "1a", 0.0524, 0.4979, 0.1867], ["H", "1a", 0.0474, 0.587, 0.3033], ["H", "1a", 0.1184, 0.2325, 0.6254], ["H", "1a", 0.1653, 0.1481, 0.4339], ["H", "1a", 0.1883, 0.9527, 0.6781], ["H", "1a", 0.2175, 0.6946, 0.8725], ["H", "1a", 0.2304, 0.4723, 0.6839], ["H", "1a", 0.2489, 0.5793, 0.1678], ["H", "1a", 0.2875, 0.2833, 0.7267], ["H", "1a", 0.274, 0.3382, 0.3503], ["H", "1a", 0.3039, 0.0262, 0.0748], ["H", "1a", 0.3972, 0.1851, 0.3402], ["H", "1a", 0.4401, -0.0105, 0.9166], ["H", "1a", 0.399, 0.8514, 0.1141], ["H", "1a", 0.4633, 0.4819, 0.7937], ["H", "1a", 0.4987, 0.4281, 0.0383], ["H", "1a", 0.4793, 0.8103, 0.5686], ["H", "1a", 0.5054, 0.5245, 0.3424], ["H", "1a", 0.6299, 0.8758, 0.6216], ["H", "1a", 0.6328, 0.7088, 0.2279], ["H", "1a", 0.6813, 0.7295, 0.5582], ["H", "1a", 0.7195, 0.5423, 0.3328], ["H", "1a", 0.7206, 0.7857, 0.9521], ["H", "1a", 0.7227, 0.3082, 0.2633], ["H", "1a", 0.795, 0.3715, 0.7591], ["H", "1a", 0.8446, 0.7184, 0.7338], ["H", "1a", 0.8927, 0.1702, 0.7423], ["H", "1a", 0.9812, 0.5147, 0.6475], ["H", "1a", 0.974, 0.844, 0.2231], ["Fe", "1a", 0.8894, 0.1687, 0.0403], ["C", "1a", 0.0199, 0.862, 0.1043], ["C", "1a", 0.0207, 0.1853, 0.7447], ["C", "1a", 0.0587, 0.0314, 0.8491], ["C", "1a", 0.0964, 0.7472, 0.0651], ["C", "1a", 0.1111, 0.5948, 0.1878], ["C", "1a", 0.1159, 0.2058, 0.1851], ["C", "1a", 0.1409, 0.9247, 0.7998], ["C", "1a", 0.158, 0.781, 0.9088], ["C", "1a", 0.1965, 0.3514, 0.7741], ["C", "1a", 0.22, 0.3332, 0.9153], ["C", "1a", 0.2604, 0.2694, 0.1861], ["C", "1a", 0.275, 0.2327, 0.3362], ["C", "1a", 0.3663, 0.4043, 0.9068], ["C", "1a", 0.3864, 0.3723, 0.0427], ["C", "1a", 0.4199, 0.975, 0.0315], ["C", "1a", 0.5704, 0.0491, 0.0241], ["C", "1a", 0.6177, 0.8352, 0.5433], ["C", "1a", 0.6381, 0.5844, 0.2644], ["C", "1a", 0.7033, 0.9531, 0.3848], ["C", "1a", 0.7081, 0.5517, 0.1275], ["C", "1a", 0.7424, 0.6663, 0.9758], ["C", "1a", 0.7444, 0.4019, 0.1485], ["C", "1a", 0.8103, 0.6294, 0.8529], ["C", "1a", 0.841, 0.4775, 0.8838], ["C", "1a", 0.9067, 0.4211, 0.7633], ["O", "1a", 0.0432, 0.8442, 0.4562], ["O", "1a", 0.2036, 0.7247, 0.6162], ["O", "1a", 0.2349, 0.6632, 0.4132], ["O", "1a", 0.352, 0.9114, 0.354], ["O", "1a", 0.537, 0.1732, 0.5438], ["O", "1a", 0.6068, 0.2774, 0.6856], ["O", "1a", 0.7035, 0.0386, 0.6948], ["O", "1a", 0.831, 0.275, 0.4641], ["Cl", "1a", 0.2089, 0.7867, 0.4589], ["Cl", "1a", 0.6698, 0.1916, 0.5961]], "relaxed_in": "r²SCAN+rVV10", "starting_structure": "a measured one from the Crystallography Open Database"}, "values": {"refractive_index_at_long_wavelengths": 1.72, "electronic_permittivity": 2.96, "refractive_index_at_589_nm": 1.76, "refractive_index_at_589_nm_by_polarisation": {"at 12° from a": 1.69, "at 5° from b": 1.78, "nearly perpendicular to the ab plane": 1.81}, "birefringence_at_long_wavelengths": 0.108, "birefringence_at_589_nm": 0.112, "abbe_number": 22, "onset_of_direct_absorption_at_1_per_μm_eV": 3.75, "onset_above_band_gap_eV": 0.08, "onset_of_direct_absorption_at_10_per_μm_eV": 3.76, "direct_absorption_at_589_nm_per_μm": 0, "efficiency_of_an_ideal_solar_cell_0.5_μm_thick_by_direct_absorption_percent": 0.4}, "ground_state": {"method": "r²SCAN+rVV10", "program": "dft", "energy_above_hull_meV_per_atom": 431, "magnetic_order": "none"}, "notes_on_the_results": {"notes": ["The shift to HSE06's gap, of 1.32 eV, is probably set by d or f levels. It would then be false for the other transitions, and this spectrum far from the real one.", "Every transition is moved up by 1.32 eV, which makes the least direct gap 3.75 eV, as in HSE06. The band gap in HSE06 is 3.67 eV, and without phonons nothing is absorbed between the two.", "The transition across r²SCAN+rVV10's least direct gap, at the zone-boundary point k = (0.5, 0, 0.5), is forbidden or nearly so: its Kane energy 2|p|²/m is under 0.01 eV. The first transition at that point whose mean Kane energy is 1 eV or more lies 2.04 eV higher. But absorption is strong just above that gap, so the transition across the least direct gap doesn't describe the edge.", "Some polarisation reaches 1 per μm at 3.75 eV, and at 4.14 eV all of them do, a spread of 0.39 eV. The first polarisation lies at 9° from b and the last perpendicular to the ab plane, 85° apart.", "Up to 11 eV, the mean ε₂, smoothed by 0.1 eV, has 5 peaks, of which the lowest in energy and the most prominent are 1.5 at 3.9 eV, 4.2 at 5.8 eV, 2.0 at 7.8 eV and 2.6 at 10.1 eV.", "If this gap lies between the filled and the empty d levels of Fe, HSE06 may overstate it, since in pyrite it sets such levels over 1 eV farther apart than GW does (Zhang and Jiang, 2021, Front. Chem. 9, 747972). The onsets would then be too high, and the index too low.", "The remaining notes are on the crystal's structure and ground state.", "Its volume ends 8% smaller than in the measured structure from which it began. The calculation leaves out thermal and zero-point expansion."], "on_the_method": {"known_error": "In our test on pyrite, in which so large a shift was set by d levels, this method put the edge of absorption over 1 eV too high."}}, "run_times": {"this_property": ["HSE06 single point with band energies (72 atoms, 18 k-points, bands at 6 k-points): 95 s on 32 vCPUs (Intel Xeon).", "r²SCAN+rVV10 single point with independent-particle optics (72 atoms, 36 k-points, 294 bands, k·p interpolation between the k-points): 4.0 min on 16 vCPUs (Intel Xeon).", "r²SCAN+rVV10 single point with independent-particle optics (72 atoms, 36 k-points, 1 k-point for the optics, 97 empty bands): 1.9 min on 16 vCPUs (Intel Xeon).", "Together these used 2.4 vCPU-hours."]}}